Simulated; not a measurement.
{"material": "amorphous Zr₀.₈Ca₀.₂O₁.₈ on 4H-SiC", "family": "amorphous insulators on GaN and silicon carbide", "design": {"channel": "4H-SiC", "host": "Zr", "guest": "Ca", "share": 0.2, "nitrogen": 0}, "what": "one periodic stack of amorphous Zr₀.₈Ca₀.₂O₁.₈ and 4H-SiC(0001), with two interfaces", "formula": "Ca7Zr28C120H24O75Si120", "method": "Quenched from the melt with the learned potential PET-MAD, and partly relaxed in r²SCAN with the channel's inner planes held. The barriers use this stack's line-up, HSE06 edges for the channel, and dielectric-dependent PBE0 edges for the vibrating glass. The channel is two mirrored halves, whose backs are capped with hydrogen and face each other across a gap.", "check_against_measurements": {"summary": "Barriers for holes were compared with 18 photoemission values from three groups, mostly of simple oxides on GaN. A change of insulator within one group's values was 0.63 eV off, against 1.03 eV for predicting no change, but among the metal oxides alone it was hardly better than predicting no change. Barriers for electrons failed the same check (1.6 eV off, no better than no change), and oxynitrides, the interface's own dipole and the other properties are unchecked.", "properties": {"barrier for holes": {"bar": "missed, with an error in a change of 0.63 eV, where 0.5 was allowed and predicting no change gives 1.03", "least_change_taken_as_resolved": "0.65 eV"}}, "failed": {"barrier for electrons": "an error in a change of 1.63 eV, against a bar of 0.50 and 1.60 for predicting no change"}}, "known_limit": "Against 12 measured cases on GaN and SiC, ten of this method's conduction edges were within about 0.8 eV, as often high as low. MgO's was about 3 eV too low, and that of an oxide of Al and Ti 1.5 eV too high. So a change in the barrier for electrons between insulators was no better than predicting none.", "caveats": ["By our own rule, a cell is partly crystallised if its cations' strongest Bragg peak is over half a perfect crystal's. Glassy ones have 0.15 to 0.4 of it, and some lie between.", "The hybrid's gaps of these glasses can miss those of real films by about 2 eV either way. Silica's is 9.9 eV against a measured 8.9 (Afanas'ev and Stesmans, 2000), and MgO's barriers on GaN are 2.3 eV for holes and 0.1 for electrons, against a measured 1.2 and 2.8 (Supardan and colleagues, 2019)."], "quench_ps": 13.8, "partly_crystallised": false, "strongest_bragg_peak_of_the_cations": 0.217, "barriers_ev": {"electrons": 0.582, "holes": 2.098}, "r2scan_gap_at_one_k_point_ev": 2.782, "largest_force_left_ev_angstrom": 0.1, "structure_from_learned_potential": {"lattice_angstrom": [[9.228, 5.328, 0.0], [-9.228, 5.328, 0.0], [0.0, 0.0, 44.423]], "sites_fractional": [["Si", 0.9962, 0.501, 0.6178], ["Si", 0.1672, 0.8366, 0.616], ["Si", 0.0033, 0.0066, 0.6186], ["Si", 0.1623, 0.3371, 0.6167], ["Si", 0.3318, 0.6678, 0.6166], ["Si", 0.3301, 0.1717, 0.6171], ["Si", 0.5008, 0.5013, 0.617], ["Si", 0.6654, 0.8324, 0.6175], ["Si", 0.5005, 0.0035, 0.6168], ["Si", 0.6683, 0.3379, 0.6164], ["Si", 0.8355, 0.6699, 0.6174], ["Si", 0.8306, 0.1659, 0.6179], ["C", 0.1647, 0.6668, 0.6031], ["C", 0.334, 0.0048, 0.6031], ["C", 0.1652, 0.1713, 0.6027], ["C", 0.3329, 0.5016, 0.6031], ["C", 0.4997, 0.8352, 0.603], ["C", 0.4996, 0.3348, 0.603], ["C", 0.6675, 0.668, 0.6032], ["C", 0.8331, 1.0, 0.6039], ["C", 0.6665, 0.1691, 0.6031], ["C", 0.8339, 0.5036, 0.6025], ["C", 0.0006, 0.8382, 0.6035], ["C", 0.9957, 0.3347, 0.6032], ["Si", 0.166, 0.6662, 0.5603], ["Si", 0.3336, 0.0011, 0.5603], ["Si", 0.1661, 0.1673, 0.5603], ["Si", 0.3332, 0.5001, 0.5604], ["Si", 0.5, 0.8336, 0.5603], ["Si", 0.4998, 0.3335, 0.5603], ["Si", 0.667, 0.667, 0.5605], ["Si", 0.8335, 0.9998, 0.5608], ["Si", 0.6667, 0.167, 0.5604], ["Si", 0.8337, 0.5007, 0.5602], ["Si", 0.9998, 0.8344, 0.5606], ["Si", 0.9989, 0.3334, 0.5605], ["C", 0.1667, 0.5, 0.5462], ["C", 0.3333, 0.8333, 0.5462], ["C", 0.1667, 1.0, 0.5462], ["C", 0.3333, 0.3333, 0.5462], ["C", 0.5, 0.6667, 0.5462], ["C", 0.5, 0.1667, 0.5462], ["C", 0.6667, 0.5, 0.5462], ["C", 0.8333, 0.8333, 0.5462], ["C", 0.6667, 1.0, 0.5462], ["C", 0.8333, 0.3333, 0.5462], ["C", 0.0, 0.6667, 0.5462], ["C", 0.0, 0.1667, 0.5462], ["Si", 0.1667, 0.5, 0.5035], ["Si", 0.3333, 0.8333, 0.5035], ["Si", 0.1667, 1.0, 0.5035], ["Si", 0.3333, 0.3333, 0.5035], ["Si", 0.5, 0.6667, 0.5035], ["Si", 0.5, 0.1667, 0.5035], ["Si", 0.6667, 0.5, 0.5035], ["Si", 0.8333, 0.8333, 0.5035], ["Si", 0.6667, 1.0, 0.5035], ["Si", 0.8333, 0.3333, 0.5035], ["Si", 0.0, 0.6667, 0.5035], ["Si", 0.0, 0.1667, 0.5035], ["C", 0.1667, 0.6667, 0.4893], ["C", 0.3333, 0.0, 0.4893], ["C", 0.1667, 0.1667, 0.4893], ["C", 0.3333, 0.5, 0.4893], ["C", 0.5, 0.8333, 0.4893], ["C", 0.5, 0.3333, 0.4893], ["C", 0.6667, 0.6667, 0.4893], ["C", 0.8333, 0.0, 0.4893], ["C", 0.6667, 0.1667, 0.4893], ["C", 0.8333, 0.5, 0.4893], ["C", 0.0, 0.8333, 0.4893], ["C", 0.0, 0.3333, 0.4893], ["Si", 0.1667, 0.6667, 0.4468], ["Si", 0.3333, 0.0, 0.4468], ["Si", 0.1667, 0.1667, 0.4468], ["Si", 0.3333, 0.5, 0.4468], ["Si", 0.5, 0.8333, 0.4468], ["Si", 0.5, 0.3333, 0.4468], ["Si", 0.6667, 0.6667, 0.4468], ["Si", 0.8333, 0.0, 0.4468], ["Si", 0.6667, 0.1667, 0.4468], ["Si", 0.8333, 0.5, 0.4468], ["Si", 0.0, 0.8333, 0.4468], ["Si", 0.0, 0.3333, 0.4468], ["C", 1.0, 0.5, 0.4328], ["C", 0.1667, 0.8333, 0.4328], ["C", 0.0, 0.0, 0.4328], ["C", 0.1667, 0.3333, 0.4328], ["C", 0.3333, 0.6667, 0.4328], ["C", 0.3333, 0.1667, 0.4328], ["C", 0.5, 0.5, 0.4328], ["C", 0.6667, 0.8333, 0.4328], ["C", 0.5, 1.0, 0.4328], ["C", 0.6667, 0.3333, 0.4328], ["C", 0.8333, 0.6667, 0.4328], ["C", 0.8333, 0.1667, 0.4328], ["Si", 1.0, 0.5, 0.3902], ["Si", 0.1667, 0.8333, 0.3902], ["Si", 0.0, 0.0, 0.3902], ["Si", 0.1667, 0.3333, 0.3902], ["Si", 0.3333, 0.6667, 0.3902], ["Si", 0.3333, 0.1667, 0.3902], ["Si", 0.5, 0.5, 0.3902], ["Si", 0.6667, 0.8333, 0.3902], ["Si", 0.5, 1.0, 0.3902], ["Si", 0.6667, 0.3333, 0.3902], ["Si", 0.8333, 0.6667, 0.3902], ["Si", 0.8333, 0.1667, 0.3902], ["C", 0.1667, 0.6667, 0.376], ["C", 0.3333, 0.0, 0.376], ["C", 0.1667, 0.1667, 0.376], ["C", 0.3333, 0.5, 0.376], ["C", 0.5, 0.8333, 0.376], ["C", 0.5, 0.3333, 0.376], ["C", 0.6667, 0.6667, 0.376], ["C", 0.8333, 0.0, 0.376], ["C", 0.6667, 0.1667, 0.376], ["C", 0.8333, 0.5, 0.376], ["C", 0.0, 0.8333, 0.376], ["C", 0.0, 0.3333, 0.376], ["H", 0.1667, 0.6667, 0.3519], ["H", 0.3333, 0.0, 0.3519], ["H", 0.1667, 0.1667, 0.3519], ["H", 0.3333, 0.5, 0.3519], ["H", 0.5, 0.8333, 0.3519], ["H", 0.5, 0.3333, 0.3519], ["H", 0.6667, 0.6667, 0.3519], ["H", 0.8333, 0.0, 0.3519], ["H", 0.6667, 0.1667, 0.3519], ["H", 0.8333, 0.5, 0.3519], ["H", 0.0, 0.8333, 0.3519], ["H", 0.0, 0.3333, 0.3519], ["Si", 0.9998, 0.499, 0.9997], ["Si", 0.1771, 0.8364, 0.9978], ["Si", 0.002, 1.0, 0.9999], ["Si", 0.1689, 0.3331, 0.0004], ["Si", 0.3317, 0.6626, 0.999], ["Si", 0.3383, 0.1649, 0.9997], ["Si", 0.5004, 0.4988, 0.0004], ["Si", 0.6691, 0.832, 0.9998], ["Si", 0.5051, 0.0007, 0.0001], ["Si", 0.67, 0.333, 0.9999], ["Si", 0.8321, 0.6649, 0.9997], ["Si", 0.8374, 0.1666, 0.0024], ["C", 0.1673, 0.6666, 0.0132], ["C", 0.338, 0.0003, 0.0142], ["C", 0.1695, 0.1656, 0.0135], ["C", 0.3339, 0.4986, 0.0143], ["C", 0.5009, 0.8309, 0.013], ["C", 0.5024, 0.3322, 0.0136], ["C", 0.6675, 0.6661, 0.0145], ["C", 0.8357, 0.9985, 0.0144], ["C", 0.6702, 0.1669, 0.0147], ["C", 0.8345, 0.5004, 0.0141], ["C", 0.0042, 0.8331, 0.0122], ["C", 0.0034, 0.3344, 0.0146], ["Si", 0.1666, 0.6669, 0.0561], ["Si", 0.3339, 0.9998, 0.0565], ["Si", 0.1672, 0.1664, 0.0565], ["Si", 0.3333, 0.4999, 0.0567], ["Si", 0.4999, 0.8326, 0.0562], ["Si", 0.5004, 0.333, 0.0565], ["Si", 0.6667, 0.6666, 0.0567], ["Si", 0.8336, 0.9994, 0.0569], ["Si", 0.6669, 0.1668, 0.057], ["Si", 0.8335, 0.5002, 0.0566], ["Si", 0.001, 0.8332, 0.0559], ["Si", 0.0009, 0.334, 0.057], ["C", 0.1667, 0.5, 0.0707], ["C", 0.3333, 0.8333, 0.0707], ["C", 0.1667, 1.0, 0.0707], ["C", 0.3333, 0.3333, 0.0707], ["C", 0.5, 0.6667, 0.0707], ["C", 0.5, 0.1667, 0.0707], ["C", 0.6667, 0.5, 0.0707], ["C", 0.8333, 0.8333, 0.0707], ["C", 0.6667, 1.0, 0.0707], ["C", 0.8333, 0.3333, 0.0707], ["C", 0.0, 0.6667, 0.0707], ["C", 0.0, 0.1667, 0.0707], ["Si", 0.1667, 0.5, 0.1134], ["Si", 0.3333, 0.8333, 0.1134], ["Si", 0.1667, 1.0, 0.1134], ["Si", 0.3333, 0.3333, 0.1134], ["Si", 0.5, 0.6667, 0.1134], ["Si", 0.5, 0.1667, 0.1134], ["Si", 0.6667, 0.5, 0.1134], ["Si", 0.8333, 0.8333, 0.1134], ["Si", 0.6667, 1.0, 0.1134], ["Si", 0.8333, 0.3333, 0.1134], ["Si", 0.0, 0.6667, 0.1134], ["Si", 0.0, 0.1667, 0.1134], ["C", 0.1667, 0.6667, 0.1276], ["C", 0.3333, 0.0, 0.1276], ["C", 0.1667, 0.1667, 0.1276], ["C", 0.3333, 0.5, 0.1276], ["C", 0.5, 0.8333, 0.1276], ["C", 0.5, 0.3333, 0.1276], ["C", 0.6667, 0.6667, 0.1276], ["C", 0.8333, 0.0, 0.1276], ["C", 0.6667, 0.1667, 0.1276], ["C", 0.8333, 0.5, 0.1276], ["C", 0.0, 0.8333, 0.1276], ["C", 0.0, 0.3333, 0.1276], ["Si", 0.1667, 0.6667, 0.17], ["Si", 0.3333, 0.0, 0.17], ["Si", 0.1667, 0.1667, 0.17], ["Si", 0.3333, 0.5, 0.17], ["Si", 0.5, 0.8333, 0.17], ["Si", 0.5, 0.3333, 0.17], ["Si", 0.6667, 0.6667, 0.17], ["Si", 0.8333, 0.0, 0.17], ["Si", 0.6667, 0.1667, 0.17], ["Si", 0.8333, 0.5, 0.17], ["Si", 0.0, 0.8333, 0.17], ["Si", 0.0, 0.3333, 0.17], ["C", 1.0, 0.5, 0.1841], ["C", 0.1667, 0.8333, 0.1841], ["C", 0.0, 0.0, 0.1841], ["C", 0.1667, 0.3333, 0.1841], ["C", 0.3333, 0.6667, 0.1841], ["C", 0.3333, 0.1667, 0.1841], ["C", 0.5, 0.5, 0.1841], ["C", 0.6667, 0.8333, 0.1841], ["C", 0.5, 1.0, 0.1841], ["C", 0.6667, 0.3333, 0.1841], ["C", 0.8333, 0.6667, 0.1841], ["C", 0.8333, 0.1667, 0.1841], ["Si", 1.0, 0.5, 0.2267], ["Si", 0.1667, 0.8333, 0.2267], ["Si", 0.0, 0.0, 0.2267], ["Si", 0.1667, 0.3333, 0.2267], ["Si", 0.3333, 0.6667, 0.2267], ["Si", 0.3333, 0.1667, 0.2267], ["Si", 0.5, 0.5, 0.2267], ["Si", 0.6667, 0.8333, 0.2267], ["Si", 0.5, 1.0, 0.2267], ["Si", 0.6667, 0.3333, 0.2267], ["Si", 0.8333, 0.6667, 0.2267], ["Si", 0.8333, 0.1667, 0.2267], ["C", 0.1667, 0.6667, 0.2409], ["C", 0.3333, 0.0, 0.2409], ["C", 0.1667, 0.1667, 0.2409], ["C", 0.3333, 0.5, 0.2409], ["C", 0.5, 0.8333, 0.2409], ["C", 0.5, 0.3333, 0.2409], ["C", 0.6667, 0.6667, 0.2409], ["C", 0.8333, 0.0, 0.2409], ["C", 0.6667, 0.1667, 0.2409], ["C", 0.8333, 0.5, 0.2409], ["C", 0.0, 0.8333, 0.2409], ["C", 0.0, 0.3333, 0.2409], ["H", 0.1667, 0.6667, 0.265], ["H", 0.3333, 0.0, 0.265], ["H", 0.1667, 0.1667, 0.265], ["H", 0.3333, 0.5, 0.265], ["H", 0.5, 0.8333, 0.265], ["H", 0.5, 0.3333, 0.265], ["H", 0.6667, 0.6667, 0.265], ["H", 0.8333, 0.0, 0.265], ["H", 0.6667, 0.1667, 0.265], ["H", 0.8333, 0.5, 0.265], ["H", 0.0, 0.8333, 0.265], ["H", 0.0, 0.3333, 0.265], ["O", 0.7687, 0.8223, 0.9085], ["O", 0.1143, 0.8606, 0.7515], ["Zr", 0.3267, 0.8415, 0.682], ["O", 0.0174, 0.37, 0.9124], ["Zr", 0.7429, 0.7374, 0.7431], ["O", 0.4717, 0.638, 0.9144], ["O", 0.6836, 0.3286, 0.9631], ["O", 0.1769, 0.8405, 0.6527], ["O", 0.1601, 0.8922, 0.8358], ["O", 0.9725, 0.5353, 0.8567], ["Zr", 0.3054, 0.4408, 0.7446], ["Zr", 0.2812, 0.0827, 0.7454], ["O", 0.3704, 0.5489, 0.7826], ["O", 0.5395, 0.1854, 0.9012], ["Zr", 0.6275, 0.0966, 0.872], ["O", 0.0313, 0.2498, 0.7077], ["O", 0.2999, 0.3509, 0.9108], ["Zr", 0.1764, 0.7096, 0.7527], ["O", 0.5047, 0.5079, 0.6539], ["Zr", 0.0267, 0.3872, 0.8663], ["O", 0.0015, 0.0084, 0.9618], ["O", 0.7646, 0.364, 0.785], ["Ca", 0.9987, 0.4014, 0.7893], ["O", 0.3225, 0.9906, 0.7086], ["O", 0.3645, 0.8515, 0.7698], ["O", 0.3201, 0.1833, 0.654], ["Zr", 0.3992, 0.015, 0.9285], ["O", 0.6612, 0.4125, 0.843], ["O", 0.1478, 0.5011, 0.7463], ["Zr", 0.58, 0.2808, 0.8061], ["O", 0.6902, 0.6029, 0.7773], ["Ca", 0.1853, 0.7465, 0.8674], ["Zr", 0.1088, 0.0001, 0.8673], ["O", 0.8978, 0.4204, 0.7134], ["Zr", 0.7132, 0.276, 0.7417], ["O", 0.2369, 0.5754, 0.8857], ["O", 0.1995, 0.851, 0.9611], ["O", 0.1208, 0.3574, 0.8297], ["Zr", 0.8289, 0.9993, 0.9307], ["O", 0.0911, 0.0467, 0.7174], ["Zr", 0.8258, 0.6061, 0.8614], ["O", 0.3309, 0.6695, 0.654], ["Zr", 0.6495, 0.6389, 0.9336], ["O", 0.2138, 0.0648, 0.7892], ["O", 0.9857, 0.4968, 0.6554], ["Zr", 0.4863, 0.6405, 0.6833], ["O", 0.8987, 0.9151, 0.7728], ["O", 0.5004, 0.0024, 0.6543], ["O", 0.3316, 0.2732, 0.7203], ["Ca", 0.0214, 0.8519, 0.6872], ["O", 0.3373, 0.1576, 0.9623], ["O", 0.5271, 0.5959, 0.8521], ["O", 0.4927, 0.8252, 0.7001], ["Zr", 0.5421, 0.5887, 0.806], ["Zr", 0.2544, 0.5034, 0.9284], ["Ca", 0.7997, 0.9358, 0.8238], ["O", 0.6426, 0.1228, 0.7099], ["O", 0.8502, 0.7476, 0.8289], ["Zr", 0.1895, 0.1749, 0.9344], ["O", 0.5011, 0.5024, 0.9639], ["O", 0.8184, 0.1497, 0.6544], ["O", 0.0277, 0.0553, 0.8318], ["Zr", 0.8012, 0.5022, 0.6857], ["O", 0.1479, 0.3397, 0.6536], ["O", 0.1702, 0.3279, 0.9629], ["Zr", 0.2117, 0.234, 0.8145], ["O", 0.5364, 0.613, 0.7262], ["Zr", 0.9556, 0.1004, 0.7447], ["O", 0.8265, 0.2279, 0.8565], ["Zr", 0.6936, 0.0018, 0.6858], ["O", 0.022, 0.0236, 0.6558], ["O", 0.8472, 0.1932, 0.7599], ["O", 0.8424, 0.6778, 0.7146], ["O", 0.6017, 0.8093, 0.7969], ["Ca", 0.4964, 0.1984, 0.6844], ["O", 0.7415, 0.1095, 0.912], ["O", 0.5014, 0.1843, 0.7622], ["O", 0.4171, 0.8931, 0.8956], ["Ca", 0.0101, 0.8096, 0.9338], ["O", 0.3467, 0.7341, 0.8363], ["Zr", 0.1762, 0.2053, 0.6842], ["O", 0.3131, 0.6428, 0.9627], ["O", 0.6429, 0.3839, 0.7137], ["O", 0.1561, 0.6794, 0.7048], ["O", 0.6219, 0.9142, 0.8561], ["O", 0.8196, 0.6633, 0.9627], ["Zr", 0.8289, 0.3105, 0.9379], ["O", 0.6527, 0.8228, 0.6549], ["O", 0.2246, 0.0239, 0.9101], ["O", 0.6855, 0.836, 0.9627], ["Zr", 0.0827, 0.4551, 0.6923], ["O", 0.0531, 0.6579, 0.7896], ["O", 0.2892, 0.4879, 0.6996], ["Zr", 0.468, 0.881, 0.8078], ["O", 0.845, 0.1668, 0.9649], ["O", 0.9843, 0.4786, 0.963], ["Ca", 0.4823, 0.3616, 0.8792], ["O", 0.5368, 0.088, 0.8269], ["O", 0.5116, 0.0089, 0.9635], ["Zr", 0.041, 0.8482, 0.7975], ["O", 0.016, 0.0827, 0.9044], ["O", 0.283, 0.1919, 0.8545], ["O", 0.7028, 0.539, 0.901], ["O", 0.7859, 0.9359, 0.7184], ["O", 0.6754, 0.3497, 0.6532], ["O", 0.4346, 0.3566, 0.8045], ["Zr", 0.4623, 0.7187, 0.8737], ["O", 0.0003, 0.7793, 0.8849], ["O", 0.8448, 0.6692, 0.6542], ["O", 0.1474, 0.2566, 0.7686]]}, "structure_after_r2scan": {"lattice_angstrom": [[9.228, 5.328, 0.0], [-9.228, 5.328, 0.0], [0.0, 0.0, 44.423]], "sites_fractional": [["Si", 0.9952, 0.4996, 0.6177], ["Si", 0.166, 0.8354, 0.6161], ["Si", 0.002, 0.0053, 0.6184], ["Si", 0.1613, 0.3358, 0.6166], ["Si", 0.3307, 0.6666, 0.6164], ["Si", 0.3292, 0.1708, 0.617], ["Si", 0.4999, 0.5005, 0.6168], ["Si", 0.6642, 0.8314, 0.6173], ["Si", 0.4993, 0.0023, 0.6166], ["Si", 0.6672, 0.3368, 0.6164], ["Si", 0.8342, 0.6684, 0.6174], ["Si", 0.8293, 0.1644, 0.6178], ["C", 0.1637, 0.666, 0.6032], ["C", 0.3328, 0.0037, 0.6031], ["C", 0.1643, 0.1702, 0.6026], ["C", 0.3318, 0.5005, 0.6031], ["C", 0.4986, 0.8342, 0.603], ["C", 0.4987, 0.334, 0.6029], ["C", 0.6667, 0.6673, 0.6031], ["C", 0.8321, 0.999, 0.6039], ["C", 0.6655, 0.1682, 0.6031], ["C", 0.833, 0.5024, 0.6026], ["C", 0.9996, 0.8368, 0.6035], ["C", 0.9949, 0.3335, 0.6032], ["Si", 0.1657, 0.666, 0.5604], ["Si", 0.3335, 0.001, 0.5604], ["Si", 0.166, 0.1671, 0.5603], ["Si", 0.333, 0.4999, 0.5604], ["Si", 0.4999, 0.8335, 0.5604], ["Si", 0.4996, 0.3332, 0.5603], ["Si", 0.6669, 0.6668, 0.5605], ["Si", 0.8333, 0.9995, 0.5608], ["Si", 0.6665, 0.1669, 0.5604], ["Si", 0.8335, 0.5004, 0.5603], ["Si", 0.9996, 0.8341, 0.5606], ["Si", 0.9986, 0.3332, 0.5605], ["C", 0.1667, 0.5, 0.5462], ["C", 0.3333, 0.8333, 0.5462], ["C", 0.1667, 1.0, 0.5462], ["C", 0.3333, 0.3333, 0.5462], ["C", 0.5, 0.6667, 0.5462], ["C", 0.5, 0.1667, 0.5462], ["C", 0.6667, 0.5, 0.5462], ["C", 0.8333, 0.8333, 0.5462], ["C", 0.6667, 1.0, 0.5462], ["C", 0.8333, 0.3333, 0.5462], ["C", 0.0, 0.6667, 0.5462], ["C", 0.0, 0.1667, 0.5462], ["Si", 0.1667, 0.5, 0.5035], ["Si", 0.3333, 0.8333, 0.5035], ["Si", 0.1667, 1.0, 0.5035], ["Si", 0.3333, 0.3333, 0.5035], ["Si", 0.5, 0.6667, 0.5035], ["Si", 0.5, 0.1667, 0.5035], ["Si", 0.6667, 0.5, 0.5035], ["Si", 0.8333, 0.8333, 0.5035], ["Si", 0.6667, 1.0, 0.5035], ["Si", 0.8333, 0.3333, 0.5035], ["Si", 0.0, 0.6667, 0.5035], ["Si", 0.0, 0.1667, 0.5035], ["C", 0.1667, 0.6667, 0.4893], ["C", 0.3333, 0.0, 0.4893], ["C", 0.1667, 0.1667, 0.4893], ["C", 0.3333, 0.5, 0.4893], ["C", 0.5, 0.8333, 0.4893], ["C", 0.5, 0.3333, 0.4893], ["C", 0.6667, 0.6667, 0.4893], ["C", 0.8333, 0.0, 0.4893], ["C", 0.6667, 0.1667, 0.4893], ["C", 0.8333, 0.5, 0.4893], ["C", 0.0, 0.8333, 0.4893], ["C", 0.0, 0.3333, 0.4893], ["Si", 0.1667, 0.6667, 0.4468], ["Si", 0.3333, 0.0, 0.4468], ["Si", 0.1667, 0.1667, 0.4468], ["Si", 0.3333, 0.5, 0.4468], ["Si", 0.5, 0.8333, 0.4468], ["Si", 0.5, 0.3333, 0.4468], ["Si", 0.6667, 0.6667, 0.4468], ["Si", 0.8333, 0.0, 0.4468], ["Si", 0.6667, 0.1667, 0.4468], ["Si", 0.8333, 0.5, 0.4468], ["Si", 0.0, 0.8333, 0.4468], ["Si", 0.0, 0.3333, 0.4468], ["C", 1.0, 0.5, 0.4328], ["C", 0.1667, 0.8333, 0.4328], ["C", 0.0, 0.0, 0.4328], ["C", 0.1667, 0.3333, 0.4328], ["C", 0.3333, 0.6667, 0.4328], ["C", 0.3333, 0.1667, 0.4328], ["C", 0.5, 0.5, 0.4328], ["C", 0.6667, 0.8333, 0.4328], ["C", 0.5, 1.0, 0.4328], ["C", 0.6667, 0.3333, 0.4328], ["C", 0.8333, 0.6667, 0.4328], ["C", 0.8333, 0.1667, 0.4328], ["Si", 1.0, 0.5, 0.3902], ["Si", 0.1667, 0.8333, 0.3902], ["Si", 0.0, 0.0, 0.3902], ["Si", 0.1667, 0.3333, 0.3902], ["Si", 0.3333, 0.6667, 0.3902], ["Si", 0.3333, 0.1667, 0.3902], ["Si", 0.5, 0.5, 0.3902], ["Si", 0.6667, 0.8333, 0.3902], ["Si", 0.5, 1.0, 0.3902], ["Si", 0.6667, 0.3333, 0.3902], ["Si", 0.8333, 0.6667, 0.3902], ["Si", 0.8333, 0.1667, 0.3902], ["C", 0.1667, 0.6667, 0.376], ["C", 0.3333, 0.0, 0.376], ["C", 0.1667, 0.1667, 0.376], ["C", 0.3333, 0.5, 0.376], ["C", 0.5, 0.8333, 0.376], ["C", 0.5, 0.3333, 0.376], ["C", 0.6667, 0.6667, 0.376], ["C", 0.8333, 0.0, 0.376], ["C", 0.6667, 0.1667, 0.376], ["C", 0.8333, 0.5, 0.376], ["C", 0.0, 0.8333, 0.376], ["C", 0.0, 0.3333, 0.376], ["H", 0.1667, 0.6667, 0.3519], ["H", 0.3333, 0.0, 0.3519], ["H", 0.1667, 0.1667, 0.3519], ["H", 0.3333, 0.5, 0.3519], ["H", 0.5, 0.8333, 0.3519], ["H", 0.5, 0.3333, 0.3519], ["H", 0.6667, 0.6667, 0.3519], ["H", 0.8333, 0.0, 0.3519], ["H", 0.6667, 0.1667, 0.3519], ["H", 0.8333, 0.5, 0.3519], ["H", 0.0, 0.8333, 0.3519], ["H", 0.0, 0.3333, 0.3519], ["Si", 0.9986, 0.4976, 0.9994], ["Si", 0.176, 0.835, 0.998], ["Si", 0.0002, 0.9984, 0.9999], ["Si", 0.1677, 0.3318, 0.0005], ["Si", 0.3303, 0.661, 0.9989], ["Si", 0.3373, 0.164, 0.9997], ["Si", 0.4994, 0.4976, 0.0003], ["Si", 0.6678, 0.8308, 0.9998], ["Si", 0.5036, 0.9994, 0.0001], ["Si", 0.6689, 0.3318, 0.9998], ["Si", 0.8308, 0.6639, 0.9995], ["Si", 0.8357, 0.1652, 0.0023], ["C", 0.1662, 0.6651, 0.0131], ["C", 0.3371, 0.9995, 0.0143], ["C", 0.1684, 0.1644, 0.0134], ["C", 0.3332, 0.4975, 0.0143], ["C", 0.4996, 0.8297, 0.0129], ["C", 0.5016, 0.3314, 0.0135], ["C", 0.6665, 0.6651, 0.0144], ["C", 0.8343, 0.9976, 0.0144], ["C", 0.669, 0.1657, 0.0147], ["C", 0.8336, 0.4996, 0.0139], ["C", 0.0029, 0.8319, 0.0121], ["C", 0.0021, 0.3331, 0.0144], ["Si", 0.1663, 0.6664, 0.056], ["Si", 0.3338, 0.9997, 0.0565], ["Si", 0.167, 0.1661, 0.0564], ["Si", 0.3331, 0.4997, 0.0566], ["Si", 0.4996, 0.8322, 0.0561], ["Si", 0.5003, 0.3328, 0.0564], ["Si", 0.6664, 0.6663, 0.0566], ["Si", 0.8334, 0.9992, 0.0569], ["Si", 0.6667, 0.1666, 0.0569], ["Si", 0.8333, 0.5001, 0.0564], ["Si", 0.0008, 0.8329, 0.0558], ["Si", 0.0007, 0.3338, 0.0568], ["C", 0.1667, 0.5, 0.0707], ["C", 0.3333, 0.8333, 0.0707], ["C", 0.1667, 1.0, 0.0707], ["C", 0.3333, 0.3333, 0.0707], ["C", 0.5, 0.6667, 0.0707], ["C", 0.5, 0.1667, 0.0707], ["C", 0.6667, 0.5, 0.0707], ["C", 0.8333, 0.8333, 0.0707], ["C", 0.6667, 1.0, 0.0707], ["C", 0.8333, 0.3333, 0.0707], ["C", 0.0, 0.6667, 0.0707], ["C", 0.0, 0.1667, 0.0707], ["Si", 0.1667, 0.5, 0.1134], ["Si", 0.3333, 0.8333, 0.1134], ["Si", 0.1667, 1.0, 0.1134], ["Si", 0.3333, 0.3333, 0.1134], ["Si", 0.5, 0.6667, 0.1134], ["Si", 0.5, 0.1667, 0.1134], ["Si", 0.6667, 0.5, 0.1134], ["Si", 0.8333, 0.8333, 0.1134], ["Si", 0.6667, 1.0, 0.1134], ["Si", 0.8333, 0.3333, 0.1134], ["Si", 0.0, 0.6667, 0.1134], ["Si", 0.0, 0.1667, 0.1134], ["C", 0.1667, 0.6667, 0.1276], ["C", 0.3333, 0.0, 0.1276], ["C", 0.1667, 0.1667, 0.1276], ["C", 0.3333, 0.5, 0.1276], ["C", 0.5, 0.8333, 0.1276], ["C", 0.5, 0.3333, 0.1276], ["C", 0.6667, 0.6667, 0.1276], ["C", 0.8333, 0.0, 0.1276], ["C", 0.6667, 0.1667, 0.1276], ["C", 0.8333, 0.5, 0.1276], ["C", 0.0, 0.8333, 0.1276], ["C", 0.0, 0.3333, 0.1276], ["Si", 0.1667, 0.6667, 0.17], ["Si", 0.3333, 0.0, 0.17], ["Si", 0.1667, 0.1667, 0.17], ["Si", 0.3333, 0.5, 0.17], ["Si", 0.5, 0.8333, 0.17], ["Si", 0.5, 0.3333, 0.17], ["Si", 0.6667, 0.6667, 0.17], ["Si", 0.8333, 0.0, 0.17], ["Si", 0.6667, 0.1667, 0.17], ["Si", 0.8333, 0.5, 0.17], ["Si", 0.0, 0.8333, 0.17], ["Si", 0.0, 0.3333, 0.17], ["C", 1.0, 0.5, 0.1841], ["C", 0.1667, 0.8333, 0.1841], ["C", 0.0, 0.0, 0.1841], ["C", 0.1667, 0.3333, 0.1841], ["C", 0.3333, 0.6667, 0.1841], ["C", 0.3333, 0.1667, 0.1841], ["C", 0.5, 0.5, 0.1841], ["C", 0.6667, 0.8333, 0.1841], ["C", 0.5, 1.0, 0.1841], ["C", 0.6667, 0.3333, 0.1841], ["C", 0.8333, 0.6667, 0.1841], ["C", 0.8333, 0.1667, 0.1841], ["Si", 1.0, 0.5, 0.2267], ["Si", 0.1667, 0.8333, 0.2267], ["Si", 0.0, 0.0, 0.2267], ["Si", 0.1667, 0.3333, 0.2267], ["Si", 0.3333, 0.6667, 0.2267], ["Si", 0.3333, 0.1667, 0.2267], ["Si", 0.5, 0.5, 0.2267], ["Si", 0.6667, 0.8333, 0.2267], ["Si", 0.5, 1.0, 0.2267], ["Si", 0.6667, 0.3333, 0.2267], ["Si", 0.8333, 0.6667, 0.2267], ["Si", 0.8333, 0.1667, 0.2267], ["C", 0.1667, 0.6667, 0.2409], ["C", 0.3333, 0.0, 0.2409], ["C", 0.1667, 0.1667, 0.2409], ["C", 0.3333, 0.5, 0.2409], ["C", 0.5, 0.8333, 0.2409], ["C", 0.5, 0.3333, 0.2409], ["C", 0.6667, 0.6667, 0.2409], ["C", 0.8333, 0.0, 0.2409], ["C", 0.6667, 0.1667, 0.2409], ["C", 0.8333, 0.5, 0.2409], ["C", 0.0, 0.8333, 0.2409], ["C", 0.0, 0.3333, 0.2409], ["H", 0.1667, 0.6667, 0.265], ["H", 0.3333, 0.0, 0.265], ["H", 0.1667, 0.1667, 0.265], ["H", 0.3333, 0.5, 0.265], ["H", 0.5, 0.8333, 0.265], ["H", 0.5, 0.3333, 0.265], ["H", 0.6667, 0.6667, 0.265], ["H", 0.8333, 0.0, 0.265], ["H", 0.6667, 0.1667, 0.265], ["H", 0.8333, 0.5, 0.265], ["H", 0.0, 0.8333, 0.265], ["H", 0.0, 0.3333, 0.265], ["O", 0.7437, 0.821, 0.9065], ["O", 0.1148, 0.8567, 0.7515], ["Zr", 0.3244, 0.8393, 0.6817], ["O", 0.0134, 0.3646, 0.9123], ["Zr", 0.7372, 0.7321, 0.7432], ["O", 0.4625, 0.6243, 0.9141], ["O", 0.6809, 0.3258, 0.963], ["O", 0.1745, 0.8389, 0.6527], ["O", 0.1569, 0.8902, 0.8357], ["O", 0.9688, 0.5351, 0.8578], ["Zr", 0.3007, 0.4346, 0.7444], ["Zr", 0.2791, 0.0776, 0.7455], ["O", 0.3638, 0.5445, 0.7823], ["O", 0.5354, 0.184, 0.901], ["Zr", 0.6243, 0.0972, 0.8716], ["O", 0.0279, 0.2452, 0.7076], ["O", 0.2873, 0.342, 0.9103], ["Zr", 0.1768, 0.7058, 0.7528], ["O", 0.5029, 0.5065, 0.6537], ["Zr", 0.0253, 0.3877, 0.8663], ["O", 0.998, 0.0043, 0.9618], ["O", 0.7613, 0.3586, 0.7848], ["Ca", 0.9957, 0.3954, 0.7886], ["O", 0.3209, 0.9884, 0.7083], ["O", 0.3622, 0.8484, 0.7707], ["O", 0.3185, 0.1817, 0.654], ["Zr", 0.399, 0.0141, 0.9288], ["O", 0.6549, 0.4118, 0.8428], ["O", 0.1447, 0.4968, 0.7454], ["Zr", 0.5764, 0.2795, 0.8058], ["O", 0.6832, 0.597, 0.7774], ["Ca", 0.1825, 0.7455, 0.8673], ["Zr", 0.1067, 0.9994, 0.8676], ["O", 0.8951, 0.417, 0.7135], ["Zr", 0.7101, 0.2722, 0.7415], ["O", 0.2335, 0.5751, 0.886], ["O", 0.1987, 0.8497, 0.9613], ["O", 0.1166, 0.355, 0.8296], ["Zr", 0.8226, 0.9961, 0.9305], ["O", 0.0884, 0.0428, 0.7174], ["Zr", 0.8209, 0.6036, 0.8615], ["O", 0.3291, 0.6671, 0.6538], ["Zr", 0.6453, 0.6394, 0.9338], ["O", 0.2058, 0.0613, 0.789], ["O", 0.9841, 0.4943, 0.6554], ["Zr", 0.4821, 0.6371, 0.6829], ["O", 0.8951, 0.9093, 0.7726], ["O", 0.4983, 0.0003, 0.6542], ["O", 0.3278, 0.2683, 0.7206], ["Ca", 0.0163, 0.8485, 0.687], ["O", 0.3358, 0.1562, 0.9623], ["O", 0.5261, 0.5988, 0.8518], ["O", 0.4901, 0.8226, 0.6998], ["Zr", 0.5349, 0.5841, 0.8058], ["Zr", 0.2473, 0.498, 0.9286], ["Ca", 0.7956, 0.9258, 0.8237], ["O", 0.6387, 0.1193, 0.7096], ["O", 0.8507, 0.7442, 0.8284], ["Zr", 0.1846, 0.1689, 0.935], ["O", 0.4995, 0.5, 0.9637], ["O", 0.8165, 0.1473, 0.6544], ["O", 0.0225, 0.0552, 0.833], ["Zr", 0.7995, 0.5, 0.6855], ["O", 0.1467, 0.3368, 0.6535], ["O", 0.1681, 0.3246, 0.963], ["Zr", 0.2059, 0.2304, 0.8146], ["O", 0.5326, 0.6107, 0.7258], ["Zr", 0.9517, 0.0942, 0.7447], ["O", 0.8225, 0.2319, 0.8569], ["Zr", 0.6911, 0.999, 0.6854], ["O", 0.0203, 0.0216, 0.6556], ["O", 0.8422, 0.187, 0.7593], ["O", 0.8387, 0.6738, 0.7148], ["O", 0.5982, 0.8042, 0.7961], ["Ca", 0.4942, 0.197, 0.6843], ["O", 0.7372, 0.1084, 0.9119], ["O", 0.498, 0.1804, 0.7621], ["O", 0.4167, 0.8913, 0.8958], ["Ca", 0.0109, 0.8059, 0.9341], ["O", 0.3456, 0.7332, 0.8368], ["Zr", 0.1726, 0.2013, 0.6838], ["O", 0.3113, 0.6402, 0.9625], ["O", 0.6406, 0.3812, 0.7135], ["O", 0.1551, 0.6768, 0.7046], ["O", 0.617, 0.9147, 0.8543], ["O", 0.8185, 0.6642, 0.9624], ["Zr", 0.8258, 0.3079, 0.9379], ["O", 0.6503, 0.8212, 0.6547], ["O", 0.223, 0.0209, 0.9102], ["O", 0.6836, 0.8336, 0.9627], ["Zr", 0.0797, 0.4511, 0.6924], ["O", 0.0514, 0.6522, 0.7894], ["O", 0.2863, 0.4817, 0.6994], ["Zr", 0.4692, 0.8803, 0.8085], ["O", 0.8414, 0.1641, 0.9648], ["O", 0.9828, 0.4767, 0.9626], ["Ca", 0.4772, 0.361, 0.8798], ["O", 0.5337, 0.0886, 0.8268], ["O", 0.5107, 0.0068, 0.9635], ["Zr", 0.0392, 0.8426, 0.7972], ["O", 0.0097, 0.0714, 0.9048], ["O", 0.2815, 0.1893, 0.8542], ["O", 0.7004, 0.5405, 0.9012], ["O", 0.7831, 0.9313, 0.7179], ["O", 0.6731, 0.3475, 0.6532], ["O", 0.4276, 0.3521, 0.8038], ["Zr", 0.4623, 0.7205, 0.8746], ["O", 0.9949, 0.7795, 0.8849], ["O", 0.8427, 0.6668, 0.6542], ["O", 0.1392, 0.2533, 0.7689]]}, "definitions": "The barrier for holes is the channel's valence edge less the insulator's, and that for electrons is the insulator's conduction edge less the channel's. By our own rule, the glass's valence edge passes over one filled level for every 20 anions, which in oxides usually puts it 0.2 to 0.7 eV under the highest, and with nitrogen can put it further. Its conduction edge passes over up to as many empty levels that are spread over fewer than ten atoms.", "run_times": ["r²SCAN and HSE06 on the channel's crystal (8 atoms): 8 s on 16 vCPUs (Intel Xeon).", "melt, quench and vibrations of the glass with PET-MAD, 6 runs (98 atoms): 1,842 to 2,009 s each on 4 vCPUs (AMD EPYC).", "r²SCAN relaxation of the glass in the DFT code, 6 runs (98 atoms): 168 to 707 s each on 16 vCPUs (AMD EPYC, Intel Xeon).", "levels of the glass in the DFT code, once with HSE06 and twice with dielectric-dependent PBE0, 6 runs (98 atoms): 200 to 255 s each on 16 vCPUs (AMD EPYC).", "melt and quench of the insulator on the channel with PET-MAD, 10 runs (278 atoms): 494 to 1,716 s each on 16 vCPUs (AMD EPYC, Intel Xeon).", "r²SCAN relaxation of the stack in the DFT code, 10 runs (374 atoms): 199 to 509 s each on 16 vCPUs (Intel Xeon)."]}